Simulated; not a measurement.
{"formula": "Ca6NbO8", "space_group": "Fm-3m", "property": "surface energy and band edges", "of": {"face": "(1 1 1)", "termination": "half a plane of Ca, with O at 1.37 Å beneath it as cut"}, "method": {"name": "r²SCAN on a slab, with HSE06 for the band edges that are marked so", "program": "dft", "known_error": "Magnets with a gap are untested, and on ten faces of other crystals ionisation energies were on average 0.8 eV too low in r²SCAN and 0.4 eV off in HSE06, and up to 1.7 and 1.1 too low."}, "notes": ["The slab was started in the crystal's magnetic order, and no other was tried at the face.", "The moments are sizes, for each element's outermost atoms, however deep those lie. Each is within a sphere whose radius is about 0.4 of its atom's shortest bond, so a change in that bond at the face changes the value by that alone.", "The cut leaves half of one plane on each side, and a face that ends in a whole plane can have very different values.", "The cut breaks 23.1 Ca–O (2.36 to 2.41 Å) bonds per nm², for the two new faces together.", "The slab's atoms weren't shaken in DFT, so any distortion that orders the orbitals at the face may have been missed. In our tests with a U on six faces whose ions have a choice of orbitals, shaking lowered two surface energies, by 12 and 23%.", "The slab is bare and stoichiometric. A learned potential (PET-OMat) chose its cut and starting positions, from which r²SCAN relaxed it, with its middle held. A reconstruction may have been missed.", "The remaining notes are on the crystal's structure and ground state.", "r²SCAN can choose the wrong magnetic order, or give one to a crystal that really has none."], "caution": "Some of these results are doubtful; see the notes after them.", "structure": {"cell": {"a": 9.494}, "sites": [["Ca", "24d", 0, 0.25, 0.25], ["Nb", "4a", 0, 0, 0], ["O", "8c", 0.25, 0.25, 0.25], ["O", "24e", 0.2199, 0, 0]], "relaxed_in": "r²SCAN", "starting_structure": "a calculated one from the Alexandria database", "slab": {"atoms": 90, "thickness_A": 16.4, "surface_cell": {"a": 6.73, "b": 11.59, "gamma": 90.0}}}, "values": {"surface_energy_J_per_m2": 0.96, "ionisation_energy_eV": 2.87, "electron_affinity_eV": 2.76, "ionisation_energy_hse06_eV": 3.63, "electron_affinity_hse06_eV": 2.33, "gap_at_face_eV": 0.12, "tensile_surface_stress_averaged_over_directions_N_per_m": -0.1, "outer_atoms_move_out_from_slab_middle_A": {"Ca": -0.12}, "moment_within_spheres_of_topmost_atoms_μB": {"Nb": 0.01}, "their_moment_within_spheres_in_the_crystal_μB": {"Nb": 0.43}}, "ground_state": {"method": "r²SCAN", "program": "dft", "energy_above_hull_meV_per_atom": 53, "magnetic_order": "antiferromagnetic"}, "notes_on_the_results": {"notes": ["Those differ slightly, which adds to the error of any difference between the runs, and can by itself fail a check.", "A thinner slab gives 0.86 J/m² at the end of its relaxation, but 0.91 in its final run, which may be in another state of its spins or orbitals.", "The remaining notes are on the crystal's structure and ground state.", "In its magnetic order, a distortion strains the crystal by up to 0.6% and shifts atoms by up to 0.06 Å, which is averaged out in the structure that is given.", "Without a U, the gap in r²SCAN of a compound with moments on an open d shell can be several times too narrow."]}, "run_times": {"this_property": ["The learned potential PET-OMat, first guess at the structure, which DFT may not use (30 atoms): 6 s on 4 vCPUs (AMD EPYC).", "The learned potential PET-OMat, screening and relaxations of candidate slabs, 4 runs: from 51 s (at most 96 atoms, 1 face) to 4.2 min (at most 200 atoms, 2 faces) on 16 vCPUs (AMD EPYC), summing to 8.2 min.", "r²SCAN single point, 5 runs (spin-polarised, cell with vacuum): from 2.0 min (60 atoms, 9 k-points) to 48 min (90 atoms, 81 k-points) on 16 vCPUs (AMD EPYC), summing to 1.8 h.", "r²SCAN single point, 11 runs (spin-polarised): from 11 s (30 atoms, 75 k-points) to 19 min (90 atoms, 54 k-points, cell with vacuum) on 16 vCPUs (AMD EPYC), summing to 34 min.", "r²SCAN single point, 2 runs (30 atoms): 15 s (75 k-points) and 38 s (105 k-points) on 4 vCPUs (AMD EPYC).", "r²SCAN relaxation in a fixed cell, 3 runs (spin-polarised, cell with vacuum): from 17 min (60 atoms, 16 k-points, 9 steps) to 75 min (90 atoms, 36 k-points, 6 steps) on 16 vCPUs (AMD EPYC), summing to 1.9 h.", "HSE06 single point with band energies (30 atoms, 3×3×3 k-mesh, bands at 1 k-point, spin-polarised): 36 s on 16 vCPUs (AMD EPYC).", "r²SCAN single point with band energies (30 atoms, 3×3×3 k-mesh, bands at 1 k-point, spin-polarised): 19 s on 4 vCPUs (AMD EPYC).", "r²SCAN single point with band energies, 2 runs (spin-polarised): 9 s (30 atoms, 75 k-points, bands at 1 k-point) and 5.0 min (90 atoms, 15 k-points, bands at 17 k-points, cell with vacuum) on 16 vCPUs (AMD EPYC).", "HSE06 single point (60 atoms, 9 k-points, spin-polarised, cell with vacuum): 1.8 h on 16 vCPUs (AMD EPYC).", "r²SCAN relaxation in a fixed cell, 7 runs (spin-polarised, cell with vacuum): from 1.9 min (60 atoms, 8 k-points, 6 steps) to 13 min (90 atoms, 12 k-points, 10 steps) on 16 vCPUs (AMD EPYC), summing to 36 min.", "HSE06 single point, 2 runs (60 atoms, spin-polarised, cell with vacuum): 5.6 min (6 k-points) and 14 min (9 k-points) on 16 vCPUs (AMD EPYC).", "Together these used 116 vCPU-hours.", "These runs were for 3 cuts of its faces together."]}}